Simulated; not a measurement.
{"formula": "CaHf15O31", "space_group": "P1", "property": "spin–orbit splittings at the band edges", "method": {"name": "r²SCAN with spin–orbit coupling", "program": "dft", "known_error": "In our tests on 11 semiconductors with no atom heavier than tellurium, r²SCAN's split-off energies were typically 5% under the measured ones (in Carrier and Wei, arXiv:cond-mat/0403409), while its gaps are usually too narrow, and its spin splittings have had only one test against measurement (Sakano et al., arXiv:1205.3005)."}, "notes": ["The bands, and so the gap, were made self-consistent with spin–orbit coupling, with no atom moved.", "But for a few atoms, the crystal's cell is nearly 4 copies of a smaller one. The smaller cell's bands and phonon branches are folded into this one's zone, so a gap may be direct, or a state or mode lie at Γ, only by that folding.", "The remaining notes are on the crystal's structure and ground state.", "The gap in r²SCAN is typically 20 to 30% too narrow, by our tests."], "values": {"r²SCAN_gap_without_the_coupling_eV": 4.04, "r²SCAN_gap_with_the_coupling_eV": 4.04, "valence_top_at": "Γ", "conduction_bottom_at": "Γ", "valence_spin_splitting_meV": 0, "valence_spin_splitting_coefficient_α_eV_Å": 0.05, "conduction_spin_splitting_meV": 0, "conduction_spin_splitting_coefficient_α_eV_Å": 0.05}, "structure": {"cell": {"a": 7.27, "b": 7.283, "c": 10.2, "alpha": 90.03, "beta": 89.8, "gamma": 87.51}, "sites": [["Ca", "1a", -0.0005, 0.0026, -0.0007], ["Hf", "1a", 0.0052, 0.0204, 0.5069], ["Hf", "1a", 0.0075, 0.475, 0.9989], ["Hf", "1a", 0.0206, 0.4995, 0.5058], ["Hf", "1a", 0.2188, 0.2338, 0.2519], ["Hf", "1a", 0.2217, 0.2328, 0.7524], ["Hf", "1a", 0.2372, 0.7185, 0.7538], ["Hf", "1a", 0.255, 0.7151, 0.2758], ["Hf", "1a", 0.4973, 0.5259, 0.0047], ["Hf", "1a", 0.5109, 0.5198, 0.5117], ["Hf", "1a", 0.5191, 0.008, 0.0076], ["Hf", "1a", 0.524, 0.0088, 0.5067], ["Hf", "1a", 0.7192, 0.7446, 0.7619], ["Hf", "1a", 0.7242, 0.7399, 0.2583], ["Hf", "1a", 0.7373, 0.2188, 0.7578], ["Hf", "1a", 0.7391, 0.2208, 0.2561], ["O", "1a", 0.0941, 0.7659, 0.5707], ["O", "1a", 0.1521, 0.9706, 0.3216], ["O", "1a", 0.1621, 0.972, 0.8036], ["O", "1a", 0.2259, 0.5037, 0.1301], ["O", "1a", 0.255, 0.4676, 0.6314], ["O", "1a", 0.2693, 0.4821, 0.8844], ["O", "1a", 0.2709, 0.0934, 0.5684], ["O", "1a", 0.2745, 0.0843, 0.084], ["O", "1a", 0.2815, 0.4808, 0.3847], ["O", "1a", 0.4616, 0.7498, 0.1364], ["O", "1a", 0.4693, 0.166, 0.8315], ["O", "1a", 0.4713, 0.1558, 0.3305], ["O", "1a", 0.4721, 0.7565, 0.635], ["O", "1a", 0.4765, 0.7752, 0.8856], ["O", "1a", 0.4876, 0.7741, 0.3874], ["O", "1a", 0.5791, 0.2832, 0.0836], ["O", "1a", 0.5883, 0.2703, 0.5816], ["O", "1a", 0.6588, 0.4747, 0.3324], ["O", "1a", 0.6607, 0.4768, 0.834], ["O", "1a", 0.7369, 0.9712, 0.1383], ["O", "1a", 0.7539, 0.9857, 0.8755], ["O", "1a", 0.7603, 0.9678, 0.6307], ["O", "1a", 0.7746, 0.5884, 0.5826], ["O", "1a", 0.776, 0.9866, 0.383], ["O", "1a", 0.7816, 0.6083, 0.0771], ["O", "1a", 0.9617, 0.2656, 0.1339], ["O", "1a", 0.9654, 0.2572, 0.6275], ["O", "1a", 0.9744, 0.6718, 0.8435], ["O", "1a", 0.9781, 0.6579, 0.3238], ["O", "1a", 0.9816, 0.2704, 0.872], ["O", "1a", 0.9896, 0.2719, 0.3807]], "relaxed_in": "r²SCAN", "starting_structure": "a calculated one from the Open Quantum Materials Database"}, "ground_state": {"method": "r²SCAN", "program": "dft", "energy_above_hull_meV_per_atom": 60, "magnetic_order": "none"}, "notes_on_the_results": {"notes": ["Without the coupling, neither edge is a threefold level that lies clear of the other bands, so no split-off energy is given.", "Spins at the valence edge: the band's two branches lie within 1 meV of each other. Near Γ they part by 2αk, with a linear coefficient α of 0.05 eV Å roughly along [3 1 0], under 0.05 along [1 −3 0], and next to nothing at right angles to both. The spins mix Rashba's pattern with Dresselhaus's. Their component along any one axis makes up at most 88% of their squared length, with each direction of k weighted by its splitting squared. Rashba's pattern makes up 79% of the spins' squared length, with the same weights.", "Spins at the conduction edge: the band's two branches lie within 1 meV of each other. Near Γ they part by 2αk, with a linear coefficient α of 0.05 eV Å along [1 3 0], under 0.05 roughly along [3 −1 0], and next to nothing at right angles to both. The spins mix Rashba's pattern with a radial one. Their component along any one axis makes up at most 86% of their squared length, with each direction of k weighted by its splitting squared. Rashba's pattern makes up 41% of the spins' squared length, with the same weights."]}, "run_times": {"this_property": ["r²SCAN+SOC single point with band energies (47 atoms, 24 k-points, with a search for the band edges over many further k-points): 5.5 min on 16 vCPUs (AMD EPYC)."]}}